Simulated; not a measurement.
{"formula": "Fe3AuAl4", "space_group": "P4/mmm", "property": "magnetic ground state among collinear orders", "method": {"name": "r²SCAN", "program": "dft", "known_error": "On metals of V to Ni other than oxides and halides in our tests, it told rightly whether a magnet has a net moment or is an antiferromagnet in 82 of 96, made strong magnets' net moments 14% too large on average, and gave moments to 13 of 22 that have no magnetic order. Its competing phases and elements may have used any of our builds. Put on one zero, their energies agreed within 0.13 meV per atom in nine of ten, but about one magnetic run in fifty ended in another state."}, "notes": ["The moments are spins alone, and a site's is that within a sphere whose radius is about 0.4 of its atom's shortest bond.", "A label such as Fe1 counts that element's sites, in the structure's order.", "The values with spin–orbit coupling rest on a further run, with no atom moved and the spins started along c. All the others leave it out.", "Moments that are too large can reverse the polarisation's sign, as they do in iron.", "r²SCAN puts the magnetic metals Cr, Fe and Co too low in energy beside many of their compounds, so one that has been made can seem unstable, most of all where that element is among its competing phases.", "In our tests r²SCAN made most magnetic metals' net moments too large, a few by over half. A weak moment can be several times too large, and even a large one may not be real."], "caution": "Some of these results are doubtful; see the notes after them.", "structure": {"cell": {"a": 4.108, "c": 6.222}, "sites": [["Fe", "1a", 0, 0, 0], ["Fe", "1b", 0, 0, 0.5], ["Fe", "1c", 0.5, 0.5, 0], ["Au", "1d", 0.5, 0.5, 0.5], ["Al", "4i", 0, 0.5, 0.2206]], "relaxed_in": "r²SCAN", "starting_structure": "a calculated one from the Alexandria database"}, "values": {"magnetic_order": "ferrimagnetic", "kind_of_order_is_decided_in_this_method": true, "net_moment_μB_per_formula_unit": 1.87, "magnetisation_T": 0.21, "site_moments_μB": {"Fe1": 1.3, "Fe2": 2.53, "Fe3": -1.58, "Au": -0.04}, "spin_polarisation_at_fermi_level_percent": -57, "with_spin_orbit": {"sizes_of_spin_moments_μB": {"Fe": {"from": 1.31, "to": 2.54}}, "net_spin_moment_μB_per_formula_unit": 1.88}, "without_it_on_the_same_k_points": {"sizes_of_spin_moments_μB": {"Fe": {"from": 1.33, "to": 2.54}}, "net_spin_moment_μB_per_formula_unit": 1.91}, "list_of_orders": [{"order": "the ground state's order (spins opposed in all of the Fe1–Fe3 pairs at 2.92 Å, none of the Fe1–Fe2 pairs at 3.06 Å and none of the Fe2–Fe2 pairs at 4.13 Å)", "energy_meV_per_magnetic_atom": -26}, {"order": "spins opposed in all of the Fe1–Fe3 pairs at 2.92 Å, all of the Fe1–Fe2 pairs at 3.06 Å and none of the Fe2–Fe2 pairs at 4.13 Å", "energy_meV_per_magnetic_atom": 0}, {"order": "spins opposed in half of the Fe1–Fe3 pairs at 2.92 Å, all of the Fe1–Fe2 pairs at 3.06 Å and all of the Fe2–Fe2 pairs at 4.13 Å", "energy_meV_per_magnetic_atom": 14.3}]}, "ground_state": {"method": "r²SCAN", "program": "dft", "energy_above_hull_meV_per_atom": 85}, "notes_on_the_results": {"notes": ["By their coarse meshes of k-points, the list's energies can be several meV off.", "The polarisation is averaged over about 0.1 eV, and is negative since it favours the minority spin.", "Spins are opposed in all of the Fe1–Fe3 pairs at 2.90 Å and in none of the Fe1–Fe2 pairs at 3.11 Å.", "This is the lowest state found from 17 collinear starts. The list's distances and energies, per Fe, are from rougher runs with fewer k-points, on the structure relaxed from parallel spins. With the two compared states relaxed and with the full k-points, this state lies 86 meV per Fe below parallel spins. The list leaves out further states, from +21 up.", "This order ends lower than in the list, after a relaxation that strains the crystal by up to 1.8%."]}}